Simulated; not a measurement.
{"formula": "Mo3Te2Se2S2", "space_group": "P3m1", "property": "Seebeck coefficient against doping and temperature", "of": {"carriers": "electrons"}, "method": {"name": "Boltzmann equation at a constant relaxation time, on HSE06's bands with spin–orbit coupling, as our own script fitted them to its levels and r²SCAN's", "program": "The DFT code and BoltzTraP2 26.3.1", "known_error": "In our tests on five undoped semimetals at 300 K, it had the wrong sign in two, and missed the measured coefficients by 8 to 79 μV/K, while it gave another, Fe₂VAl, a false gap of about 1 eV. In later tests with the DFT code on ScAs and WSi₂, whose bands overlap by over 1 eV, it had the right signs, and missed their small coefficients by up to 7 μV/K. In our tests on 16 doped crystals with gaps under 1 eV in r²SCAN, it missed 66 measured coefficients by 20 μV/K in the median, and nine in ten by under 70. Our checks add no k-points between the lines that a note describes, so a value can occasionally be off by several times what they show, above all where many bands cross near an edge, as in a supercell."}, "notes": ["Each mass is that of one parabolic band with as many electrons and the same conductivity or Seebeck coefficient. Those are of the electrons alone, and count the undoped crystal's own among them.", "While one sign of carrier conducts, the coefficient depends on how the relaxation time changes with energy, and not on its length. The second set of values has scattering in proportion to the density of states, which in doped crystals missed measurements by more, nearly always falling short, and sometimes had the wrong sign. Among undoped semimetals it had the measured sign in CoSi, NbP, NbAs, TaAs and ScAs, but on r²SCAN's bands not in Fe₂VAl.", "Doping only moves the Fermi level in the static crystal's bands, which is crude at 10²¹ per cm³. Phonon drag and polarons are left out, and whether the crystal can be so doped or so heated isn't calculated."], "caution": "Some of these results are doubtful; see the notes after them.", "values": {"net_doping_per_cm3": [1e+18, 1e+19, 1e+20, 1e+21], "seebeck_coefficient_microvolt_per_K": {"300 K": [22, 22, 19, -10], "600 K": [15, 15, 9, -19], "900 K": [5, 4, -2, -25]}, "seebeck_coefficient_with_scattering_by_density_of_states_microvolt_per_K": {"300 K": [-42, -44, -57, 0], "600 K": [-69, -69, -67, 0], "900 K": [-71, -71, -67, 0]}, "seebeck_coefficient_by_axis_microvolt_per_K": {"a": {"300 K": [22, 22, 19, -10], "600 K": [15, 15, 9, -19], "900 K": [5, 4, -2, -25]}, "c": {"300 K": [null, null, null, null], "600 K": [null, null, null, null], "900 K": [null, null, null, null]}}, "conductivity_over_relaxation_time_1e18_per_ohm_m_s": {"300 K": [18, 18, 17, 31], "600 K": [19, 19, 18, 31], "900 K": [20, 20, 20, 30]}, "conductivity_over_relaxation_time_by_axis_1e18_per_ohm_m_s": {"a": {"300 K": [28, 27, 26, 47], "600 K": [28, 28, 28, 46], "900 K": [30, 30, 30, 45]}, "c": {"300 K": [null, null, null, null], "600 K": [null, null, null, null], "900 K": [null, null, null, null]}}, "undoped_seebeck_coefficient_microvolt_per_K": {"300 K": 22, "600 K": 15, "900 K": 5}, "undoped_seebeck_coefficient_with_scattering_by_density_of_states_microvolt_per_K": {"300 K": -42, "600 K": -69, "900 K": -71}, "undoped_seebeck_coefficient_by_axis_microvolt_per_K": {"a": {"300 K": 22, "600 K": 15, "900 K": 5}, "c": {"300 K": null, "600 K": null, "900 K": null}}, "undoped_conductivity_over_relaxation_time_1e18_per_ohm_m_s": {"300 K": 18, "600 K": 19, "900 K": 20}, "undoped_conductivity_over_relaxation_time_by_axis_1e18_per_ohm_m_s": {"a": {"300 K": 28, "600 K": 28, "900 K": 30}, "c": {"300 K": null, "600 K": null, "900 K": null}}, "undoped_carriers_of_each_sign_per_cm3": {"300 K": 2.1e+20, "600 K": 2.5e+20, "900 K": 3e+20}, "fermi_level_above_the_conduction_band_bottom_eV": {"300 K": [0.11, 0.11, 0.13, 0.5], "600 K": [0.13, 0.13, 0.15, 0.49], "900 K": [0.15, 0.16, 0.18, 0.48]}, "conductivity_mass_in_electron_masses": {"300 K": [0.57, 0.57, 0.59, 0.9], "600 K": [0.62, 0.62, 0.63, 0.92], "900 K": [0.67, 0.67, 0.69, 0.96]}, "seebeck_mass_in_electron_masses": {"300 K": [0.55, 0.54, 0.5, 0.34], "600 K": [0.53, 0.53, 0.51, 0.32], "900 K": [0.5, 0.5, 0.48, 0.31]}, "highest_power_factor_over_relaxation_time_1e10_W_per_m_K2_s": {"300 K": 0.73, "600 K": 1.9, "900 K": 2.5}, "doping_at_that_power_factor_per_cm3": {"300 K": 5e+20, "600 K": 7e+20, "900 K": 7e+20}, "seebeck_coefficient_at_that_power_factor_microvolt_per_K": {"300 K": -19, "600 K": -28, "900 K": -31}, "overlap_of_these_bands_eV": 0.16}, "structure": {"cell": {"a": 3.329, "c": 20.526}, "sites": [["Mo", "1a", 0, 0, 0], ["Mo", "1a", 0, 0, 0.3675], ["Mo", "1b", "1/3", "2/3", 0.6747], ["Te", "1b", "1/3", "2/3", 0.0916], ["Te", "1b", "1/3", "2/3", 0.9083], ["Se", "1b", "1/3", "2/3", 0.2872], ["Se", "1b", "1/3", "2/3", 0.4479], ["S", "1a", 0, 0, 0.6012], ["S", "1a", 0, 0, 0.7482]], "relaxed_in": "r²SCAN+rVV10", "starting_structure": "a calculated one from the Alexandria database"}, "ground_state": {"method": "r²SCAN+rVV10", "program": "dft", "energy_above_hull_meV_per_atom": 67, "magnetic_order": "none"}, "notes_on_the_results": {"notes": ["The bands are r²SCAN's, corrected by a fit to HSE06's own levels at 47 k-points. Near the edges the fit misses a point that is left out of it by about 10 meV, on average.", "The bands have an overlap of 0.16 eV, against an overlap of 0.05 eV in r²SCAN with spin–orbit coupling. A narrow gap or an overlap can change much with the method, and these results with it. HSE06 was made self-consistent on a thin k-mesh, which can widen a narrow gap by about 0.05 eV.", "The sums count the calculated bands' states within 1.2 eV of the band edges, with BoltzTraP2's limit on the Fermi function's argument (fd._FD_XMAX) set to 60. For the second set, our script finds the mean squared velocity at each energy in bins of 0.005 meV, on up to eight randomly shifted k-meshes.", "BoltzTraP2 interpolated the bands from 547 k-points that symmetry leaves distinct, and misses further points near the edges by about 4 meV. The crystal's lattice planes lie up to 20.5 Å apart, so each k-point near a band edge was put on a line of 16 across the zone, at right angles to those planes. As a check, the sums were repeated with lines of half as many, and with a Fourier series that is smoother from one line to the next, and on a coarser mesh of the interpolated bands, each time with other random shifts. That changes the given tables of Seebeck coefficients and conductivities by 5% or less, with a coefficient's size taken as at least 86 μV/K and at most 500. Any that it changes by over 5%, or doesn't give, is null, as is an axis's coefficient wherever its conductivity is. So is any mass or power factor that rests on one, or itself changes by over 10%, or whose best doping isn't settled. The values along an axis are null wherever it conducts under 2% as well as the best, since the fit's errors of a few meV can exceed the bands' own dispersion along it.", "If the real crystal has a gap, even HSE06 may leave it too narrow or closed, since the structure was relaxed without one, which can move the bonds that set it.", "The undoped crystal's own electrons and holes change the coefficient by 10 μV/K or more up to 10²⁰ per cm³ at 300 K, up to 10²⁰ at 600 K and up to 10²⁰ at 900 K, and the second set's often at heavier doping and lower temperature too. Those values, of which some even have their sign reversed, hang on the overlap, and on giving electrons and holes the same relaxation time.", "The undoped values hang on the overlap, and the coefficient above all on the assumption that electrons and holes have the same relaxation time. At 300, 600 and 900 K the two sets disagree even in its sign, so the bands alone don't settle it.", "The values without an axis are for grains of all orientations side by side. It can conduct under 5% as well along c as it does at best, so the coefficient there is of little use, and a few carriers of the other sign can set it.", "The highest power factor is sought among the dopings of 10¹⁷ to 10²¹ per cm³ that give the coefficient the carriers' own sign, and leave the Fermi level within 0.5 eV of the overlap. At 300, 600 and 900 K its coefficient is under 100 μV/K in size, so the carriers' own conduction of heat would leave a poor thermoelectric.", "The remaining notes are on the crystal's structure and ground state.", "The ground state's bands, in r²SCAN+rVV10, touch or overlap only slightly, and that functional can close a real gap."]}, "run_times": {"this_property": ["r²SCAN single point, 3 runs (9 atoms): from 12 s (98 k-points) to 31 s (450 k-points) on 4 vCPUs (Intel Xeon), summing to 65 s.", "r²SCAN single point with band energies, 2 runs (9 atoms, 288 k-points): 17 s (bands at 172 k-points) and 60 s (bands at 481 k-points) on 16 vCPUs (Intel Xeon).", "r²SCAN single point with band energies, 2 runs (9 atoms, 288 k-points): 22 s (bands at 11 k-points) and 31 s (bands at 54 k-points) on 4 vCPUs (Intel Xeon).", "r²SCAN+SOC single point with band energies, 5 runs (9 atoms, 294 k-points): from 24 s (bands at 5 k-points) to 69 s (bands at 97 k-points) on 16 vCPUs (Intel Xeon), summing to 4.1 min.", "Gaussian-process model of a hybrid's correction to the bands, 4 runs: 1 to 2 s each on 4 vCPUs (AMD EPYC), summing to 7 s.", "HSE06+SOC single point with band energies, 3 runs (9 atoms, 25 k-points, light settings): from 3.2 min to 7.2 min (both of those: bands at 12 k-points) on 16 vCPUs (Intel Xeon), summing to 17 min.", "r²SCAN+SOC single point with band energies, 3 runs (9 atoms, 294 k-points, bands at 121 k-points): 69 to 77 s each on 16 vCPUs (Intel Xeon), summing to 3.7 min.", "BoltzTraP2, band interpolation and Boltzmann transport, 4 runs (9 atoms, 14 bands): from 15 s (279 irreducible k-points) to 63 s (547 irreducible k-points) on 4 vCPUs (AMD EPYC), summing to 2.8 min.", "Together these used 7.3 vCPU-hours."]}}